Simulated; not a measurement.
{"formula": "NbIn", "space_group": "P2_1/m", "property": "optical response and colour of a metal", "method": {"name": "r²SCAN", "program": "dft", "known_error": "In our tests on 21 metals, its reflectance near 633 nm missed the measured one by 4 percentage points in the median, but by 19 to 28 in copper, TiN and AuAl₂, and in an earlier test by 38 in VN."}, "notes": ["The spectrum is that of independent particles, without local fields or spin–orbit coupling. The free electrons' damping isn't calculated, but taken as 0.1 eV. The transitions between bands are smeared by 0.1 eV, and their lifetimes, which would smooth peaks and dips, are left out.", "A reflectance is a flat surface's at normal incidence, and the colour is that of its mirror reflection in daylight. They and ε are means over polarisations. The film is free-standing and has that mean ε, and the sunlight is AM1.5G. The sphere is far smaller than the wavelength, and a value for a range is a mean over photon energy.", "The lowest plasmon is taken as the first energy at which ε₁ rises through zero with an ε₂ under 2, or under 5 if that zero is sharp. The strongest peak of energy loss can lie far higher. Over 8 eV ε₁ often grazes zero, so the plasmon can be many eV wide, and another zero could have counted. Its energy hasn't been tested against measurement."], "caution": "The crystal's structure or ground state is in some doubt; see the notes after the results.", "values": {"unscreened_plasma_energy_of_free_electrons_eV": 3.33, "least_unscreened_plasma_energy_over_polarisations_eV": 2.61, "polarisation_of_plasmon_and_onset": "in the direction in which the crystal conducts best", "lowest_plasmon_eV": 14.87, "interband_onset_eV": null, "reflectance_percent": {"450 nm": 51, "550 nm": 52, "633 nm": 53, "650 nm": 53}, "permittivity_at_633_nm": {"ε1": 7.7, "ε2": 24}, "interband_ε2": {"0.5 eV": 52, "0.75 eV": 40, "1 eV": 27, "1.25 eV": 29, "1.5 eV": 24, "2 eV": 24, "3 eV": 20, "5 eV": 12}, "colour_CIELAB": {"L*": 77, "a*": 0, "b*": 1, "C*": 1}, "sunlight_absorbed_by_an_opaque_piece_percent": 45, "daylight_through_a_10_nm_film_percent": 19, "width_of_hyperbolic_range_eV": 0.0, "absorption_of_a_small_sphere_in_water_um2_per_um3": {"400 to 700 nm": 11, "700 to 1350 nm": 4.7}, "mean_interband_ε2_from_800_to_2500_nm": 33}, "structure": {"cell": {"a": 2.983, "b": 4.879, "c": 5.409, "beta": 94.51}, "sites": [["Nb", "2e", 0.0752, 0.25, 0.3662], ["In", "2e", 0.5172, 0.25, 0.8491]], "relaxed_in": "r²SCAN", "starting_structure": "a calculated one from the Alexandria database"}, "ground_state": {"method": "r²SCAN", "program": "dft", "energy_above_hull_meV_per_atom": 77, "magnetic_order": "none"}, "notes_on_the_results": {"notes": ["The free electrons' plasma energy is 3.33 eV (3.7 along b, 3.6 at 16° from c and 2.6 at 11° from a). The plasmon is given for light polarised in the direction in which the crystal conducts best. That polarisation's ε₁ first rises through zero at 1.02 eV, but with an ε₂ of 30 that is too damped to count as a plasmon. The lowest zero that is sharp, or has little loss, is the plasmon at 14.87 eV.", "For light polarised in the direction in which the crystal conducts best, the ε₂ of the transitions between bands is already over 1 at 0.3 eV, the lowest energy that is looked at, so no onset is given. A clear window, in which it stays under 1 just above the plasmon, is looked for only where the plasmon lies under 5 eV.", "At 633 nm, depending on the polarisation, the reflectance runs from 52 to 55%, a contrast of 3 points.", "The absorption of a small sphere of it in water has no strong, clear peak between 0.5 and 5 eV, but rises to 42 μm² per μm³ by 5 eV. The sphere's plasmon needs ε₁ near −3.5 and a small ε₂.", "From 3.06 eV to 3.93 eV, ε₁ is negative for one polarisation and positive for another, and that is the widest of several such stretches. But to count as hyperbolic it has to be larger in size than ε₂ in both, and no such range is 0.05 eV wide. Within that stretch it comes nearest at 3.64 eV, where ε is −2.3 + 15i at 17° from a and 3.0 + 17i at 21° from c.", "The remaining notes are on the crystal's structure and ground state.", "Another structure of this formula, one from Alexandria in space group I4/mmm, lies 15 meV per atom below the crystal."]}, "run_times": {"this_property": ["r²SCAN single point with independent-particle optics (4 atoms, 768 k-points, 61 bands, k·p interpolation between the k-points): 1.9 min on 4 vCPUs (Intel Xeon)."]}}